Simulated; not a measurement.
{"formula": "Sc3Ni11Si4", "space_group": "P6_3/mmc", "property": "optical response and colour of a metal", "method": {"name": "r²SCAN", "program": "dft", "known_error": "In our tests on 21 metals, its reflectance near 633 nm missed the measured one by 4 percentage points in the median, but by 19 to 28 in copper, TiN and AuAl₂, and in an earlier test by 38 in VN."}, "notes": ["The spectrum is that of independent particles, without local fields or spin–orbit coupling. The free electrons' damping isn't calculated, but taken as 0.1 eV. The transitions between bands are smeared by 0.1 eV, and their lifetimes, which would smooth peaks and dips, are left out.", "A reflectance is a flat surface's at normal incidence, and the colour is that of its mirror reflection in daylight. They and ε are means over polarisations. The film is free-standing and has that mean ε, and the sunlight is AM1.5G. The sphere is far smaller than the wavelength, and a value for a range is a mean over photon energy.", "The lowest plasmon is taken as the first energy at which ε₁ rises through zero with an ε₂ under 2, or under 5 if that zero is sharp. The strongest peak of energy loss can lie far higher. Over 8 eV ε₁ often grazes zero, so the plasmon can be many eV wide, and another zero could have counted. Its energy hasn't been tested against measurement."], "values": {"unscreened_plasma_energy_of_free_electrons_eV": 1.99, "least_unscreened_plasma_energy_over_polarisations_eV": 1.72, "polarisation_of_plasmon_and_onset": "along c", "lowest_plasmon_eV": 16.47, "interband_onset_eV": null, "reflectance_percent": {"450 nm": 57, "550 nm": 61, "633 nm": 61, "650 nm": 62}, "permittivity_at_633_nm": {"ε1": -6.6, "ε2": 21}, "interband_ε2": {"0.5 eV": 124, "0.75 eV": 70, "1 eV": 51, "1.25 eV": 36, "1.5 eV": 28, "2 eV": 21, "3 eV": 11, "5 eV": 6.5}, "plasmonic_quality_−ε1/ε2_at_633_nm": 0.31, "colour_CIELAB": {"L*": 82, "a*": -1, "b*": 3, "C*": 3}, "sunlight_absorbed_by_an_opaque_piece_percent": 36, "daylight_through_a_10_nm_film_percent": 22, "width_of_hyperbolic_range_eV": 0.0, "absorption_of_a_small_sphere_in_water_um2_per_um3": {"400 to 700 nm": 17, "700 to 1350 nm": 4.3}, "mean_interband_ε2_from_800_to_2500_nm": 55}, "structure": {"cell": {"a": 7.88, "c": 8.259}, "sites": [["Sc", "6h", 0.1973, 0.3946, 0.25], ["Ni", "4f", "1/3", "2/3", 0.0018], ["Ni", "6h", 0.5613, 0.1226, 0.25], ["Ni", "12k", 0.1537, 0.3074, 0.593], ["Si", "2b", 0, 0, 0.25], ["Si", "6g", 0.5, 0, 0]], "relaxed_in": "r²SCAN", "starting_structure": "a calculated one from the Materials Project"}, "ground_state": {"method": "r²SCAN", "program": "dft", "energy_above_hull_meV_per_atom": 85, "magnetic_order": "none"}, "notes_on_the_results": {"notes": ["The free electrons' plasma energy is 1.99 eV (1.7 across c and 2.4 along c). The plasmon is given for light polarised along c, where the crystal conducts best. That polarisation's ε₁ first rises through zero at 5.65 eV, but with an ε₂ of 4.3 that is too damped to count as a plasmon. With such a loss a zero counts only if its width is under a fifth of its energy, and this one's width is 1.23 eV. The lowest zero that is sharp, or has little loss, is the plasmon at 16.47 eV.", "For light polarised along c, the ε₂ of the transitions between bands is already over 1 at 0.3 eV, the lowest energy that is looked at, so no onset is given. A clear window, in which it stays under 1 just above the plasmon, is looked for only where the plasmon lies under 5 eV.", "At 633 nm, depending on the polarisation, it reflects 60% across c and 64% along c, a contrast of 3 points by the unrounded values.", "The absorption of a small sphere of it in water has no strong, clear peak between 0.5 and 5 eV, but rises to 75 μm² per μm³ by 5 eV. The sphere's plasmon needs ε₁ near −3.5 and a small ε₂.", "From 5.66 eV to 6.60 eV, ε₁ is negative for one polarisation and positive for another, and that is the widest of several such stretches. But to count as hyperbolic it has to be larger in size than ε₂ in both, and no such range is 0.05 eV wide. Within that stretch it comes nearest at 6.00 eV, where ε is −1.5 + 5.2i across c and 0.68 + 5.3i along c."]}, "run_times": {"this_property": ["r²SCAN single point with independent-particle optics (36 atoms, 6×6×6 k-mesh, 529 bands, k·p interpolation between the k-points): 1.7 min on 16 vCPUs (AMD EPYC)."]}}